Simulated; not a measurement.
{"formula": "FrTiSe2", "space_group": "C2/c", "property": "refractive index and optical absorption", "method": {"name": "r²SCAN+rVV10 by independent particles, moved to HSE06's gap, without excitons, local fields, phonons or spin–orbit coupling", "program": "dft", "known_error": "We have no test on magnets, and in our tests on 54 other crystals with direct gaps over 1.2 eV, it missed the refractive index measured below the gap by 3% on average."}, "notes": ["In a magnet one shift for all transitions is crude, and those within an ion's own shell, which colour many such crystals, are missing.", "HSE06 can hold up moments and open a false gap in a compound that is really a metal, as many with one d electron or a mixed valence are.", "The onsets share the error of HSE06's gap. In our tests on 44 magnetic insulators of 3d metals, HSE06 missed the measured gap, mostly an edge of absorption, by 0.7 eV on average, and was usually too wide.", "The remaining notes are on the crystal's structure and ground state.", "Nearly all the compounds of Fr from which the hull is built are copies of like elements' compounds, so a missing competing phase is likelier than usual.", "Without a U, the gap in r²SCAN+rVV10 of a compound with moments on an open d shell can be several times too narrow.", "r²SCAN+rVV10 can choose the wrong magnetic order, or give one to a crystal that really has none."], "caution": "Some of these results are doubtful; see the notes after them.", "structure": {"cell": {"a": 7.786, "b": 12.942, "c": 6.129, "beta": 112.69}, "sites": [["Fr", "4e", 0, 0.1489, 0.25], ["Ti", "4e", 0, 0.5028, 0.25], ["Se", "8f", 0.1916, 0.3965, 0.0994]], "relaxed_in": "r²SCAN+rVV10", "starting_structure": "a guess, made by putting other elements into another crystal's structure, with its cell estimated from like compounds, by learned potentials and a fit to DFT's volumes"}, "values": {"refractive_index_at_long_wavelengths": 2.18, "electronic_permittivity": 4.76, "refractive_index_at_589_nm": 2.35, "refractive_index_at_589_nm_by_polarisation": {"along b": 2.12, "perpendicular to the bc plane": 2.18, "along c": 2.69}, "birefringence_at_long_wavelengths": 0.393, "birefringence_at_589_nm": 0.569, "abbe_number": null, "onset_of_direct_absorption_at_1_per_μm_eV": 2.45, "onset_above_band_gap_eV": 0.56, "onset_of_direct_absorption_at_10_per_μm_eV": 3.1, "direct_absorption_at_589_nm_per_μm": 0.4, "efficiency_of_an_ideal_solar_cell_0.5_μm_thick_by_direct_absorption_percent": 11.0}, "ground_state": {"method": "r²SCAN+rVV10", "program": "dft", "energy_above_hull_meV_per_atom": 0, "magnetic_order": "antiferromagnetic", "kind_of_order_is_decided_in_this_method": false}, "notes_on_the_results": {"notes": ["Every transition is moved up by 1.02 eV, which makes the least direct gap 2.04 eV, as in HSE06. The band gap in HSE06 is 1.90 eV, and without phonons nothing is absorbed between the two.", "The transition across r²SCAN+rVV10's least direct gap is forbidden or nearly so: its Kane energy 2|p|²/m is under 0.01 eV. The first transition at that point whose mean Kane energy is 1 eV or more lies 1.23 eV higher.", "Direct absorption that is under 1 per μm, but can still matter in a thick piece, begins at the least direct gap of 2.04 eV.", "Some polarisation reaches 1 per μm at 2.04 eV, but from 2.11 to 2.42 eV none does, and only at 2.87 eV do they all. The first polarisation lies along c and the last at 29° from a, 86° apart. In between, the strongest absorption falls back to 0.09 per μm, at 2.24 eV.", "Up to 9 eV, the mean ε₂, smoothed by 0.1 eV, has peaks of 6.3 at 3.2 eV, 5.2 at 6.0 eV and 4.8 at 7.7 eV.", "Light of 589 nm lies above the direct gap, so the index there is the real part of a complex one, which we haven't tested and which can change fast with the wavelength. The mean index rises by 0.1664 from 656 to 486 nm, for an Abbe number of 8.1, which doesn't count, since the crystal absorbs at or near those wavelengths.", "Sunlight (AM1.5G) offers 17.1 mA/cm² above the band gap of 1.90 eV, of which a film 500 nm thick on a mirror, with no reflection at its front, absorbs 7.6 by direct transitions. With only the radiative loss of a perfect absorber with that gap, a film's efficiency would be 11.0%.", "A weaker band lies below the main absorption, and the onset at 1 per μm may be either's.", "The remaining notes are on the crystal's structure and ground state.", "The magnetic order is undecided, since the lowest states are too close to rank with confidence."]}, "run_times": {"this_property": ["HSE06 single point with band energies (16 atoms, 8 k-points, bands at 4 k-points, spin-polarised): 40 s on 32 vCPUs (Intel Xeon).", "r²SCAN+rVV10 single point with independent-particle optics, 2 runs (16 atoms, 80 k-points, spin-polarised): 2.5 min (1 k-point for the optics, 48 empty bands) and 62 min (117 empty bands, k·p interpolation between the k-points) on 16 vCPUs (Intel Xeon).", "Together these used 17 vCPU-hours."]}}